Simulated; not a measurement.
{"formula": "Sc3PbB", "space_group": "Pm-3m", "property": "relaxed structure and formation energy", "method": {"name": "r²SCAN", "program": "dft", "known_error": "On alloys and other crystals with few anions or none in our tests, it missed measured formation enthalpies by 0.05 eV per atom and volumes by 1.5% on average. Its competing phases and elements may have used one too. Put on one zero, their energies agreed within 0.13 meV per atom in nine of ten, but about one magnetic run in fifty ended in another state."}, "notes": ["A learned potential took the relaxation's first steps, and DFT finished it. No distortion of lower symmetry was looked for, except any that an order of spins or orbitals brings, so the crystal may be unstable against one.", "The values with spin–orbit coupling rest on a further run, with no atom moved. All the others leave it out.", "The hull is built from a list of measured and predicted phases of these elements, in the same method. Most of those were relaxed by a learned potential and then loosely by DFT, which in a few left the potential's cell as it was.", "In our tests the cohesive energies of 22 transition metals missed by 0.4 eV per atom on average, and a compound carries its elements' errors in proportion.", "Without spin–orbit coupling, which lowers free atoms of Tl, Pb, Bi and Po, the cohesive energy is too high.", "The formation energy is relative to hcp Sc (ferromagnetic in r²SCAN, unlike the real metal; the moments lower it by about 40 meV per atom), fcc Pb and α-rhombohedral B.", "Our list of phases has no other structure of this formula, so none was compared."], "caution": "Some of these results are doubtful; see the notes after them.", "structure": {"cell": {"a": 4.671}, "sites": [["Sc", "3c", 0, 0.5, 0.5], ["Pb", "1a", 0, 0, 0], ["B", "1b", 0.5, 0.5, 0.5]], "relaxed_in": "r²SCAN", "before_relaxation": {"source": "a measured one from the Crystallography Open Database", "space_group": "Pm-3m", "cell": {"a": 4.622}, "sites": [["Sc", "3c", 0, 0.5, 0.5], ["Pb", "1a", 0, 0, 0], ["B", "1b", 0.5, 0.5, 0.5]]}}, "values": {"formation_energy_eV_per_atom": -0.628, "energy_above_hull_meV_per_atom": 0, "cohesive_energy_eV_per_atom": 4.85, "band_gap_eV": 0.0, "states_at_fermi_level_per_eV_per_atom": 0.22, "unenhanced_sommerfeld_coefficient_mJ_per_K2_per_mol_of_atoms": 0.52, "density_g_per_cm3": 5.75, "volume_Å3_per_atom": 20.38, "magnetic_order": "none", "formation_energy_with_spin_orbit_eV_per_atom": -0.63, "band_gap_with_spin_orbit_eV": 0.0, "states_at_fermi_level_with_spin_orbit_per_eV_per_atom": 0.22, "dimensions_of_bonding": 3, "is_polar": false, "nearest_neighbours_Å": {"Sc–B": 2.34, "Sc–Pb": 3.3}, "neighbours": {"Sc": "2 B at 2.34 Å (180° apart), 8 Sc at 3.30 Å and 4 Pb at 3.30 Å", "Pb": "12 Sc at 3.30 Å [cuboctahedron]", "B": "6 Sc at 2.34 Å [BSc₆ octahedron]"}, "lowest_mixture_of_other_formulas": [{"formula": "Sc5Pb3", "space_group": "P6_3/mcm", "share_of_atoms": 0.533, "formation_energy_eV_per_atom": -0.596, "structure_is_from": "the Materials Project"}, {"formula": "ScB2", "space_group": "P6/mmm", "share_of_atoms": 0.3, "formation_energy_eV_per_atom": -0.903, "structure_is_from": "the Materials Project"}, {"formula": "Sc", "share_of_atoms": 0.167}], "energy_above_that_mixture_meV_per_atom": -39}, "measured": ["Measured at an unlisted temperature: a = 4.622 Å (Holleck, Journal of the Less Common Metals, 1977; COD 1511293). The relaxed volume is 3.2% larger.", "Measured: volume 19.75 Å³/atom (diffraction)."], "notes_on_the_results": {"notes": ["The states at the Fermi level are averaged over about 0.1 eV. Its bands overlap so little that this average may be what gives it most of them, so they and the Sommerfeld coefficient are only rough.", "The relaxed crystal is itself among the listed phases, one from the Materials Project, and the Materials Project or the COD lists a sample in its space group.", "No lower state came from starting with parallel spins.", "It has no gap, as the valence and conduction bands overlap, by at least 0.14 eV.", "With spin–orbit coupling it has no gap, as the valence and conduction bands overlap by at least 0.12 eV. Without it there is none, as they overlap by at least 0.14 eV. The two overlaps come from different k-points, so a change in them needn't all be the coupling's."]}, "run_times": {"relaxation_and_ground_state": ["r²SCAN single point, 5 runs (5 atoms): from 5 s (500 k-points, light settings) to 7 s (500 k-points, spin-polarised, light settings) on 4 vCPUs (AMD EPYC), summing to 29 s.", "r²SCAN relaxation (5 atoms, 500 k-points, 2 steps): 6 s on 4 vCPUs (AMD EPYC).", "r²SCAN single point with band energies, 4 runs (5 atoms, 500 k-points): from 4 s (bands at 7 k-points) to 8 s (bands at 289 k-points) on 4 vCPUs (AMD EPYC), summing to 25 s.", "r²SCAN single point with density of states (5 atoms, 256 k-points, 2,048-point k-mesh for the density of states): 5 s on 4 vCPUs (AMD EPYC).", "r²SCAN+SOC single point with density of states (5 atoms, 256 k-points, 2,048-point k-mesh for the density of states): 5 s on 16 vCPUs (AMD EPYC).", "r²SCAN+SOC single point with band energies (5 atoms, 256 k-points, bands at 10 k-points): 6 s on 4 vCPUs (AMD EPYC).", "Together these used 6.1 vCPU-minutes."]}}